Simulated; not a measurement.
{"formula": "VSeCl", "space_group": "C2/m", "property": "electric field gradients and quadrupole couplings", "method": {"name": "r²SCAN+rVV10", "program": "dft", "known_error": "In our tests on 74 crystals, none a known magnet or with a U, 83 quadrupole couplings lay typically 10% from the measured ones, but small ones can be far off, and in four salts with nearly degenerate d orbitals Fe's Mössbauer splittings were mostly 1.6 to 3 times too large."}, "notes": ["The gradients are for atoms at rest. Vzz is the tensor's principal value of largest size. A coupling is the size of eQVzz/h, for the isotope's tabulated quadrupole moment Q (Stone, IAEA, INDC(NDS)-0833, 2021).", "The gradients are those of the magnetic state, whose order, uneven filling of the orbitals or slight distortion can give a site a gradient or an asymmetry that the structure's symmetry forbids. Where it makes a site's atoms differ, the largest is given. An NQR line leaves out the hyperfine field of that order, which would split it.", "The remaining notes are on the crystal's structure and ground state.", "Without a U, the gap in r²SCAN+rVV10 of a compound with moments on an open d shell can be several times too narrow.", "r²SCAN+rVV10 can choose the wrong magnetic order, or give one to a crystal that really has none."], "values": {"sites": {"V": {"Vzz_1e21_V_per_m2": 3.27, "asymmetry": 0.23, "isotope": "51V", "quadrupole_coupling_size_MHz": 4.11, "highest_NQR_line_MHz": 0.877}, "Se": {"Vzz_1e21_V_per_m2": -5.74, "asymmetry": 0.32}, "Cl": {"Vzz_1e21_V_per_m2": -4.19, "asymmetry": 0.63, "Vzz_axis": "at 63° to its shortest bond (to V)", "isotope": "35Cl", "quadrupole_coupling_size_MHz": 8.28, "highest_NQR_line_MHz": 4.4}}}, "structure": {"cell": {"a": 13.131, "b": 3.564, "c": 5.971, "beta": 112.65}, "sites": [["V", "4i", 0.2475, 0, 0.2841], ["Se", "4i", 0.3819, 0, 0.6956], ["Cl", "4i", 0.1465, 0, 0.828]], "relaxed_in": "r²SCAN+rVV10", "starting_structure": "a calculated one from the Open Quantum Materials Database"}, "ground_state": {"method": "r²SCAN+rVV10", "program": "dft", "energy_above_hull_meV_per_atom": 0, "magnetic_order": "ferromagnetic"}, "notes_on_the_results": {"notes": ["By Löwdin's projections, Cl's p orbital along the axis of Vzz holds 1.86 electrons, and the two across it 1.79 each on average. These counts move charge from anions to cations, so they compare only between sites with like neighbours, and to about 0.03 electron. In our tests an imbalance of under 0.2 electron followed the gradient poorly."]}, "run_times": {"this_property": ["r²SCAN+rVV10 single point with electric field gradients (6 atoms, 392 k-points, spin-polarised): 26 s on 16 vCPUs (Intel Xeon).", "r²SCAN+rVV10 single point (6 atoms, 392 k-points, spin-polarised): 28 s on 16 vCPUs (Intel Xeon).", "Together these used 14 vCPU-minutes."]}}